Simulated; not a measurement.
{"formula": "PdSnSe4", "space_group": "C2/m", "property": "Mössbauer parameters", "of": {"nucleus": "119Sn"}, "method": {"name": "r²SCAN+rVV10", "program": "dft", "known_error": "In our tests its isomer shifts missed 27 measured ones by 0.12 mm/s on average, and its splittings were typically a quarter off, and too large for tin(II)."}, "notes": ["The parameters are for atoms at rest. Velocities are for the γ ray of 23.87 keV. The splitting has the sign of eQVzz, for the excited level's tabulated quadrupole moment Q of −132 mb (Stone, IAEA, INDC(NDS)-0833, 2021).", "The isomer shift is against CaSnO₃ or SnO₂, from the density at the nucleus by a straight line that is fitted to the measured shifts of 27 sites. How well it ranks similar crystals hasn't been tested.", "Spin–orbit coupling is left out, which can move the gradients at and beside Sn. In our tests it moved some heavy elements' by next to nothing, and Bi's in Bi₂Se₃ by over half."], "caution": "The crystal's structure or ground state is in some doubt; see the notes after the results.", "values": {"sites": {"Sn": {"isomer_shift_mm_per_s": 1.51, "quadrupole_splitting_mm_per_s": 0.27, "Vzz_1e21_V_per_m2": -3.11, "asymmetry": 0.51, "Vzz_axis": "along c"}}}, "structure": {"cell": {"a": 11.631, "b": 3.782, "c": 6.48, "beta": 100.63}, "sites": [["Pd", "2a", 0, 0, 0], ["Sn", "2d", 0, 0.5, 0.5], ["Se", "4i", 0.1317, 0, 0.3571], ["Se", "4i", 0.3784, 0, 0.1062]], "relaxed_in": "r²SCAN+rVV10", "starting_structure": "a calculated one from the Open Quantum Materials Database"}, "ground_state": {"method": "r²SCAN+rVV10", "program": "dft", "energy_above_hull_meV_per_atom": 0, "magnetic_order": "none"}, "notes_on_the_results": {"notes": ["By Löwdin's projections, Sn's valence shell holds 1.29 s and 2.08 p electrons, of which the p orbital along the axis of Vzz holds 0.71 electrons, and the two across it 0.69 each on average. These counts move charge from anions to cations, so they compare only between sites with like neighbours, and to about 0.03 electron. In our tests an imbalance of under 0.2 electron followed the gradient poorly. In a few test crystals an s electron was worth about +3.6 mm/s of shift, and a p electron −0.4.", "The remaining notes are on the crystal's structure and ground state.", "The crystal's relaxation began in space group P-1 with 6 atoms in the primitive cell, and ended within 0.03 Å of the higher symmetry of space group C2/m.", "In r²SCAN+rVV10, a gap as narrow as this crystal's is often half the real one, or less."]}, "run_times": {"this_property": ["r²SCAN+rVV10 single point with electric field gradients (6 atoms, 300 k-points): 8 s on 16 vCPUs (AMD EPYC).", "r²SCAN+rVV10 single point (6 atoms, 300 k-points): 15 s on 16 vCPUs (AMD EPYC).", "Together these used 6.1 vCPU-minutes."]}}